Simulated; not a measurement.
{"material": "amorphous Si₆₇La₂₈Al₅ oxynitride with 19% N", "nominal_atomic_percent": {"Al": 1.87, "La": 10.46, "N": 11.9, "O": 50.73, "Si": 25.04}, "how_its_cells_were_made": "The learned potential PET-MAD-S 1.6 cooled 6 melts of about 99 atoms (starting temperature 3800 to 4100 K) at 84 to 90 K/ps, with its pressure corrected to DFT's, to 45% of their starting temperature, and then to 300 K in a few ps. VASP, in r²SCAN+rVV10 without spin, then relaxed each glass's atoms and volume at 0 K. Springs kept the hot anions from pairing. So fast a quench leaves more disorder than a real glass has, and the composition may really crystallise or unmix.", "cells": 6, "density": {"method": "The volume that VASP's r²SCAN+rVV10 gave after the learned potential's quench.", "known_error": "It was 4% from the measured density (root mean square) in 45 oxide glasses and dense films.", "g_per_cm3": 3.78}, "thermal_conductivity": {"method": "Calculated by the harmonic theory of Allen and Feldman, in r²SCAN+rVV10 without spin, by our plane-wave PAW DFT code. That relaxed each cell's atoms again at its volume, to 0.003 eV/Å, and found its force constants by perturbation theory, at 500 eV and Γ. They were interpolated to 4×4×4 wavevectors, with the long-ranged forces of the Born charges. A mode's diffusivity sums its couplings to the others by the heat flux, and we gave that sum's delta function a Gaussian's standard deviation of 1.4 meV, which is four spacings of the lower half of the modes. The modes have Bose–Einstein statistics, and the structure is frozen at every temperature. Anharmonicity, the long free paths of sound waves, any electrons' heat and a film's interfaces are left out.", "known_error": "It usually reads low, and it failed its check on films. For about 55 bulk oxide glasses at room temperature, it gave a median 0.8 of the measured value, and 0.65 to 1.1 for eight in ten. About a quarter of those were measured as diffusivities, which we multiplied by our own heat capacities. For 19 oxide and nitride films the median was 0.8 too, but that range was 0.5 to 1.6, and it predicted the changes between one laboratory's films no better than assuming none. In–Zn and In–Ga–Zn oxides read 0.45 to 0.75, and no oxide of Hf or Zr could be checked. Other temperatures are nearly unchecked, and the cold values can be much lower still, as Si₃N₄'s was at 100 K.", "numerical_tests": "In tests on three to fourteen oxide cells each, other k-points, a higher cutoff or HSE06 moved the value at 300 K by under 2%. Twice the atoms moved Al₂O₃'s by 2%, and SiO₂'s by −1 ± 8%. VASP's force constants, with our own sum, agreed within 3% in two cells.", "cautions": ["Some of these results are doubtful; see the notes after them."], "at_300_k_w_per_m_k": 0.693, "its_standard_error_over_the_cells": 0.006, "by_cell_at_300_k_w_per_m_k": {"1": 0.689, "2": 0.687, "3": 0.694, "4": 0.67, "5": 0.706, "6": 0.712}, "thermal_diffusivity_at_300_k_mm2_per_s": 0.362, "by_temperature_w_per_m_k": {"100 K": 0.341, "150 K": 0.473, "200 K": 0.569, "250 K": 0.64, "300 K": 0.693, "400 K": 0.766, "500 K": 0.81, "600 K": 0.839}, "notes_on_the_results": {"cautions": ["In cell 2, some interpolated modes away from Γ are imaginary, and are left out."]}}, "minimum_thermal_conductivity": {"method": "Cahill and Pohl's formula, for comparison, with the speeds of sound from Voigt's averages of VASP's r²SCAN+rVV10 elastic constants. For those a learned potential proposed how the ions follow a strain.", "known_error": "For about 75 oxides and nitrides, the value at 300 K was a median 1.0 times the measured one, and 0.7 to 1.6 for eight in ten. Such cells' Young's moduli average about a fifth under the measured ones, so the speeds are probably a tenth low.", "longitudinal_and_transverse_speeds_km_per_s": [5.36, 2.87], "at_300_k_w_per_m_k": 0.94, "at_high_temperature_w_per_m_k": 1.1}, "thermodynamics": {"method": "Our harmonic sums over the same r²SCAN+rVV10 modes of our DFT code, at constant volume.", "known_error": "They weren't checked against measurements. They leave out anharmonicity, expansion, the glass transition and the configurational entropy.", "heat_capacity_j_per_g_k": {"100 K": 0.2, "150 K": 0.3, "200 K": 0.383, "250 K": 0.451, "300 K": 0.507, "400 K": 0.589, "500 K": 0.642, "600 K": 0.678}, "vibrational_entropy_at_300_k_j_per_k_and_mole_of_atoms": 16.5, "zero_point_energy_mev_per_atom": 91.3}, "vibrations": {"method": "Our sums over the same harmonic r²SCAN+rVV10 modes and Allen–Feldman diffusivities of our DFT code, with the cells pooled. A participation ratio is 1 where all atoms share a mode's energy equally.", "known_error": "They weren't checked against measurements. In four cells of various glasses, VASP's wavenumbers agreed within about 5 cm⁻¹ (root mean square). So small a cell describes the lowest band poorly, and overstates a localised mode's participation ratio.", "columns": ["per cent of the modes", "their mean diffusivity in mm²/s", "per cent of the conductivity at 300 K", "their mean participation ratio at Γ", "per cent of the infrared intensity at Γ, by the Born charges of every cell"], "by_wavenumber_per_cm": {"0 to 100": [8.3, 0.583, 20.5, 0.16, 0.9], "100 to 200": [14.1, 0.425, 24.5, 0.36, 3.9], "200 to 300": [13.0, 0.357, 17.6, 0.44, 4.2], "300 to 400": [12.3, 0.356, 14.8, 0.42, 6.6], "400 to 500": [11.6, 0.332, 11.4, 0.42, 9.2], "500 to 600": [7.3, 0.248, 4.5, 0.34, 6.0], "600 to 700": [5.2, 0.175, 1.9, 0.26, 3.5], "700 to 800": [5.7, 0.157, 1.4, 0.23, 7.2], "800 to 900": [5.7, 0.117, 0.8, 0.14, 16.9], "900 to 1000": [7.7, 0.172, 1.2, 0.16, 21.4], "1000 to 1100": [6.0, 0.218, 0.9, 0.15, 12.9], "1100 to 1200": [2.8, 0.184, 0.3, 0.07, 6.7], "1200 to 1300": [0.3, 0.075, 0.0, 0.03, 0.7]}}, "dielectric_response": {"method": "Perturbation theory in r²SCAN+rVV10 by our DFT code, on a shifted 2×2×2 mesh, with the ions' part from the harmonic modes at Γ. One soft mode can dominate that part in a cell, so these are medians over every cell.", "known_error": "These weren't themselves checked against measurements. In 356 oxide cells both constants were a median 2% above those of a method in VASP, whose static constant erred by about 25% against measured oxides. That one was 1.6 to 1.8 times too high for five of nine films with much La or Zr, and only 0.4 to 0.6 of the four highest measured constants, those of Nb₂O₅, SrTa₂O₆, LaLuO₃ and a bismuth borate.", "electronic_dielectric_constant": 3.14, "static_dielectric_constant": 10.7, "mean_born_charges_e": {"Al": 2.76, "La": 3.95, "N": -2.3, "O": -1.95, "Si": 3.19}}, "run_times": ["r²SCAN+rVV10 relaxation, perturbation theory with a field and Allen–Feldman sums in our DFT code, 6 runs (99 atoms): 411 to 554 s each on 16 vCPUs (AMD EPYC)."]}